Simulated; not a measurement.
{"formula": "Ba2LaRuO6", "space_group": "R-3", "property": "surface energy and band edges", "of": {"face": "(1 1 -2 0)", "termination": "half a plane of O, with O at 0.30 Å beneath it as cut"}, "method": {"name": "r²SCAN on a slab, with HSE06 for the band edges that are marked so", "program": "dft", "known_error": "Magnets with a gap are untested, and on ten faces of other crystals ionisation energies were on average 0.8 eV too low in r²SCAN and 0.4 eV off in HSE06, and up to 1.7 and 1.1 too low."}, "notes": ["The slab was started in the crystal's magnetic order, and no other was tried at the face.", "The band edges are the crystal's own, and leave out the face's states in the gap.", "The moments are sizes, for each element's outermost atoms, however deep those lie. Each is within a sphere whose radius is about 0.4 of its atom's shortest bond, so a change in that bond at the face changes the value by that alone.", "The cut leaves half of one plane on each side, and a face that ends in a whole plane can have very different values.", "The cut breaks 23.3 Ba–O (2.78 to 3.32 Å), 3.9 La–O (2.36 Å) and 3.9 Ru–O (1.96 Å) bonds per nm², for the two new faces together.", "The slab's atoms weren't shaken in DFT, so any distortion that orders the orbitals at the face may have been missed. In our tests with a U on six faces whose ions have a choice of orbitals, shaking lowered two surface energies, by 12 and 23%.", "The slab is bare and stoichiometric. A learned potential (PET-OMat) chose its cut and starting positions, from which r²SCAN relaxed it, with its middle held. A reconstruction may have been missed.", "The remaining notes are on the crystal's structure and ground state.", "A measured crystal that otherwise matches it is reported with a distortion to a lower symmetry, which the calculated one lacks.", "r²SCAN can choose the wrong magnetic order, or give one to a crystal that really has none."], "caution": "The crystal's structure or ground state is in some doubt; see the notes after the results.", "structure": {"cell": {"a": 6.085, "c": 14.678}, "sites": [["Ba", "6c", 0, 0, 0.2519], ["La", "3a", 0, 0, 0], ["Ru", "3b", 0, 0, 0.5], ["O", "18f", 0.0334, 0.4721, 0.2434]], "relaxed_in": "r²SCAN", "starting_structure": "a calculated one from the Materials Project", "slab": {"atoms": 60, "thickness_A": 18.3, "surface_cell": {"a": 6.02, "b": 8.56, "gamma": 89.2}}}, "values": {"surface_energy_J_per_m2": 0.97, "ionisation_energy_eV": 4.99, "electron_affinity_eV": 3.83, "ionisation_energy_hse06_eV": 5.97, "electron_affinity_hse06_eV": 3.54, "gap_at_face_eV": 0.93, "filled_surface_states_above_valence_top_eV": 0.24, "tensile_surface_stress_averaged_over_directions_N_per_m": 0.4, "outer_atoms_move_out_from_slab_middle_A": {"O": -0.49}, "moment_within_spheres_of_topmost_atoms_μB": {"Ru": 1.37}, "their_moment_within_spheres_in_the_crystal_μB": {"Ru": 1.61}}, "ground_state": {"method": "r²SCAN", "program": "dft", "energy_above_hull_meV_per_atom": 0, "magnetic_order": "antiferromagnetic"}, "notes_on_the_results": {"notes": ["The remaining notes are on the crystal's structure and ground state.", "Without a U, the gap in r²SCAN of a compound with moments on an open d shell can be several times too narrow.", "The ground state leaves out spin–orbit coupling, which is strong on Ru, and can change or remove the moments, and with them the order and any gap."]}, "run_times": {"this_property": ["The learned potential PET-OMat, first guess at the structure, which DFT may not use (20 atoms): 10 s on 4 vCPUs (AMD EPYC).", "The learned potential PET-OMat, screening and relaxations of candidate slabs, 4 runs: from 2.0 min (at most 96 atoms, 1 face) to 5.7 min (at most 200 atoms, 3 faces) on 16 vCPUs (AMD EPYC), summing to 16 min.", "r²SCAN single point, 12 runs (spin-polarised): from 13 s (20 atoms, 48 k-points) to 5.2 min (60 atoms, 25 k-points, cell with vacuum) on 16 vCPUs (Intel Xeon), summing to 18 min.", "r²SCAN relaxation in a fixed cell, 5 runs (spin-polarised, cell with vacuum): from 73 s (40 atoms, 6 k-points, 8 steps) to 5.3 min (60 atoms, 16 k-points, 8 steps) on 16 vCPUs (Intel Xeon), summing to 14 min.", "r²SCAN single point with band energies, 3 runs (spin-polarised): from 9 s (20 atoms, 24 k-points, bands at 1 k-point) to 6.9 min (60 atoms, 25 k-points, bands at 20 k-points, cell with vacuum) on 16 vCPUs (Intel Xeon), summing to 12 min.", "HSE06 single point with band energies (20 atoms, 24 k-points, bands at 4 k-points, spin-polarised): 50 s on 16 vCPUs (AMD EPYC).", "HSE06 single point, 2 runs (40 atoms, spin-polarised, cell with vacuum): 2.5 min (4 k-points) and 4.2 min (9 k-points) on 16 vCPUs (Intel Xeon).", "Together these used 18 vCPU-hours.", "These runs were for 3 cuts of its faces together."]}}